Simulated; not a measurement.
{"title": "H₂O(g) → OH* + H*, at a threefold atom at the trench's edge and the dimer atom that it bears (bare Ga and bare As) on GaAs(001)-β2(2×4)", "sort": "dissociative adsorption", "process": "epitaxy on GaAs from the vapour, or its doping, pretreatment or contamination", "equation": "H₂O(g) → OH* + H*", "surface": "GaAs(001)-β2(2×4): two As dimers on top and one in a trench. It is clean. The site is a threefold atom at the trench's edge and the dimer atom that it bears (Ga and As), which are bare. In the equation, * marks a group on the surface.", "molecules": ["water"], "series": [{"series": "dissociative adsorption, as the reaction changes (crystal: GaAs; face: (001)-β2(2×4); cover of the other sites: none; at a threefold atom at the trench's edge and the dimer atom that it bears (bare Ga and bare As))", "what_changes": "the reaction", "here": "H₂O(g) → OH* + H*"}, {"series": "dissociative adsorption, as the site changes (reaction: H₂O(g) → OH* + H*; crystal: GaAs; face: (001)-β2(2×4); cover of the other sites: none)", "what_changes": "the site", "here": "at a threefold atom at the trench's edge and the dimer atom that it bears (bare Ga and bare As)"}, {"series": "dissociative adsorption, as the crystal changes (reaction: H₂O(g) → OH* + H*; face: (001)-β2(2×4); cover of the other sites: none; site: a threefold atom at the trench's edge and the dimer atom that it bears)", "what_changes": "the crystal", "here": "GaAs, at a threefold atom at the trench's edge and the dimer atom that it bears (bare Ga and bare As)"}], "method": {"slab": "The slab has 7 atomic layers, and was built at the bulk's r²SCAN+rVV10 lattice constants. Its lowest two layers are held, as is the underside's ending of H on three dangling bonds in four. The top's reconstruction and cover were chosen, and weren't tested against others. For this record DFT relaxed all but the 56 held atoms of the slab's 124 (Ga₄₄As₅₆H₂₄), in a periodic cell of 15.97 by 15.97 Å at 90° (2.55 nm²) that is 25 Å high.", "dft": "Plane-wave PAW DFT in our DFT code, with a cutoff of 540 eV (around which the plane waves fade out), the single k-point (0.25, 0.25), Gaussian smearing of 0.02 eV and a dipole correction. Each gas is one molecule in a box, at the same cutoff. Structures were converged on r²SCAN+rVV10's own forces, to 0.03 eV/Å unless a doubt says otherwise, by our optimiser, in which a learned potential only chooses the next point. Each energy is then a single point with a search for lower electronic states, magnetic ones included. The values in HSE06-D3(BJ), rev-vdW-DF2, RPBE and ωB97M-V are such single points on r²SCAN+rVV10's structures, and not those methods' own minima or saddles. RPBE has no dispersion term, so can put a state that dispersion binds, as it does a large adsorbed molecule, far too high.", "search": "Paths were searched with the potential PET-MAD (PET-MAD-S 1.6, learned from r²SCAN without spin), with D3(BJ) added. From 2 choices of reacting atoms it relaxed 98 poses with the bonds half made, tried to climb from 16 of them to saddles, and drove the bonds from 10 other starts, and found 16 paths, repeats included. The choices were of these sorts: OH goes to the Ga atom and H to the As atom; OH goes to the As atom and H to the Ga atom. 3 of the lowest paths were then tried in DFT. The record gives one that runs downhill from the gas if there is one, and otherwise the lowest, preferring those without side reactions. Each saddle has a negative curvature in DFT, and was followed down on both sides. A lower path, or another reaction altogether, may exist. Any barrier between the gas and the path's start wasn't searched for in DFT.", "zero_point_terms": "They are harmonic, from the vibrations of 9 atoms at and around the reacting bonds, with all the others held. Each is for r²SCAN+rVV10's own states, and needn't suit a method whose value is between others.", "warnings": "The optimiser's points go through the program's interface for dynamics, which can warn of a trajectory's energy whenever the search jumps to an unrelated structure. A real change of electronic state at a given structure shows against its single point, and is then listed as a doubt."}, "known_errors": ["This sort of step missed our check against measurements. Against 3 measured activation energies of hydrides' and HCl's sticking on Si(001) and Ge(001), with zero-point terms added and the lowest of our mechanisms for each, r²SCAN+rVV10 was off by 0.33 eV on average (98% of their mean size), and too low in each. On the same structures the error was 0.26 eV (77%) in HSE06-D3(BJ), 0.21 eV (62%) in rev-vdW-DF2, 0.19 eV (57%) in RPBE. An apparent activation energy of sticking is only a rough measure of the saddle's energy from the gas.", "In 94 random steps of this kind, a second search with two to four times the tries found a path more than 0.1 eV lower, or one with no barrier, in 6, where barriers averaged 1.0 eV. Six slower ones hadn't ended, and neither search can find a mechanism that wasn't among its routes.", "On our structures, mostly of non-metals, VASP's single points repeated 133 of r²SCAN+rVV10's barriers to 0.008 eV on average (1% of their mean size), and 159 reaction energies to 0.012 eV (1%). A finer k-mesh moved such values by under 0.01 eV on average (under 1%), and by 0.17 eV at most.", "Energies are electronic ones, extrapolated to no smearing, with no zero-point, thermal or entropy terms and no spin–orbit coupling. They hold for this slab and coverage, and the slab's size wasn't varied for this case."], "reacting_bonds": {"site_and_mechanism": "OH goes to the Ga atom and H to the As atom", "bonds_to_form": ["O125–Ga14", "H126–As4"], "bonds_to_break": ["O125–H126"]}, "outcome": "One saddle was found on the path.", "values": [{"quantity": "barrier", "definition": "The energy of the saddle less that of the adsorbed complex. The path itself starts 0.15 eV above the latter, and no barrier between those two was calculated.", "eV": {"r²SCAN+rVV10": 1.27, "HSE06-D3(BJ)": 1.34, "rev-vdW-DF2": 1.21, "RPBE": 1.18, "ωB97M-V": 1.43}, "agreement": "The slab's 4 methods with dispersion span 0.22 eV, or 17% of r²SCAN+rVV10's value.", "zero_point_term_to_add_eV": {"r²SCAN+rVV10": -0.17}}, {"quantity": "saddle's energy from the gas", "definition": "The energy of the saddle less that of the reactants apart. It's negative where the saddle lies below the gas's level.", "eV": {"r²SCAN+rVV10": 0.39, "HSE06-D3(BJ)": 0.51, "rev-vdW-DF2": 0.54, "RPBE": 0.9, "ωB97M-V": 0.56}, "agreement": "The slab's 4 methods with dispersion agree on the sign, and span 0.17 eV, or 44% of r²SCAN+rVV10's value. RPBE, without dispersion, has the same sign as r²SCAN+rVV10.", "zero_point_term_to_add_eV": {"r²SCAN+rVV10": -0.08}}, {"quantity": "reverse barrier", "definition": "The energy of the saddle less that of the path's end.", "eV": {"r²SCAN+rVV10": 1.01, "HSE06-D3(BJ)": 1.08, "rev-vdW-DF2": 0.92, "RPBE": 0.98, "ωB97M-V": 1.21}, "agreement": "The slab's 4 methods with dispersion span 0.29 eV, or 29% of r²SCAN+rVV10's value.", "zero_point_term_to_add_eV": {"r²SCAN+rVV10": -0.06}}, {"quantity": "adsorption energy", "definition": "The energy of the adsorbed complex less that of the reactants apart. It's negative where the gas binds, before it reacts. Only places near the reacting sites were searched.", "eV": {"r²SCAN+rVV10": -0.89, "HSE06-D3(BJ)": -0.83, "rev-vdW-DF2": -0.67, "RPBE": -0.29, "ωB97M-V": -0.87}, "agreement": "The slab's 4 methods with dispersion agree on the sign, and span 0.22 eV, or 25% of r²SCAN+rVV10's value. RPBE, without dispersion, has the same sign as r²SCAN+rVV10.", "zero_point_term_to_add_eV": {"r²SCAN+rVV10": 0.09}}, {"quantity": "reaction energy", "definition": "The energy of the path's end less that of the reactants apart. It's negative where the step releases energy. The product is the minimum in which this path ends, and may not be the lowest.", "eV": {"r²SCAN+rVV10": -0.62, "HSE06-D3(BJ)": -0.56, "rev-vdW-DF2": -0.38, "RPBE": -0.08, "ωB97M-V": -0.65}, "agreement": "The slab's 4 methods with dispersion agree on the sign, and span 0.27 eV, or 44% of r²SCAN+rVV10's value. RPBE, without dispersion, has the same sign as r²SCAN+rVV10.", "zero_point_term_to_add_eV": {"r²SCAN+rVV10": -0.02}}], "rate_constants": {"about": "log₁₀ of rates in s⁻¹ over one saddle at one site, by harmonic transition-state theory. Each takes its method's energies, and r²SCAN+rVV10's quantum vibrations of the atoms that the zero-point terms cover, with those under 50 cm⁻¹ raised to that. The spread is that of the methods with dispersion. It isn't the whole error, since tunnelling, other paths, anharmonic motion and the other atoms' entropy are left out. None is given where a barrier is too low for the theory, or from a molecule that the method binds by under 3kT. They haven't been checked against measurements, and aren't rates of growth or etching.", "tables": [{"of": "From the gas over the saddle. It's for a free site and an ideal gas at 1 Torr, and holds while adsorbed molecules mostly desorb again. None is given where they would mostly fill the site.", "rates": [{"celsius": 400, "log10_per_second": {"r²SCAN+rVV10": 0.1, "HSE06-D3(BJ)": -0.8, "rev-vdW-DF2": -1.0, "RPBE": -3.7, "ωB97M-V": -1.2}, "spread_in_decades": 1.3}, {"celsius": 550, "log10_per_second": {"r²SCAN+rVV10": 0.6, "HSE06-D3(BJ)": -0.2, "rev-vdW-DF2": -0.3, "RPBE": -2.5, "ωB97M-V": -0.5}, "spread_in_decades": 1.1}, {"celsius": 700, "log10_per_second": {"r²SCAN+rVV10": 1.0, "HSE06-D3(BJ)": 0.3, "rev-vdW-DF2": 0.2, "RPBE": -1.7, "ωB97M-V": 0.1}, "spread_in_decades": 0.9}]}, {"of": "From the adsorbed complex over the saddle. The molecule can desorb instead, so this doesn't rank gases by how readily they react.", "rates": [{"celsius": 400, "log10_per_second": {"r²SCAN+rVV10": 4.4, "HSE06-D3(BJ)": 3.8, "rev-vdW-DF2": 4.8, "RPBE": 5.0, "ωB97M-V": 3.2}, "spread_in_decades": 1.6}, {"celsius": 550, "log10_per_second": {"r²SCAN+rVV10": 5.9, "HSE06-D3(BJ)": 5.5, "rev-vdW-DF2": 6.3, "RPBE": null, "ωB97M-V": 5.0}, "spread_in_decades": 1.3}, {"celsius": 700, "log10_per_second": {"r²SCAN+rVV10": 7.0, "HSE06-D3(BJ)": 6.6, "rev-vdW-DF2": 7.3, "RPBE": null, "ωB97M-V": 6.2}, "spread_in_decades": 1.1}]}, {"of": "Backwards from the path's end over the saddle.", "rates": [{"celsius": 400, "log10_per_second": {"r²SCAN+rVV10": 5.4, "HSE06-D3(BJ)": 4.9, "rev-vdW-DF2": 6.1, "RPBE": 5.6, "ωB97M-V": 3.9}, "spread_in_decades": 2.2}, {"celsius": 550, "log10_per_second": {"r²SCAN+rVV10": 6.7, "HSE06-D3(BJ)": 6.3, "rev-vdW-DF2": 7.3, "RPBE": 6.9, "ωB97M-V": 5.5}, "spread_in_decades": 1.8}, {"celsius": 700, "log10_per_second": {"r²SCAN+rVV10": 7.6, "HSE06-D3(BJ)": 7.3, "rev-vdW-DF2": 8.1, "RPBE": 7.8, "ωB97M-V": 6.6}, "spread_in_decades": 1.5}]}]}, "states": {"about": "All of these are r²SCAN+rVV10's, unless a key names another method. An atom's number is its place in the cell, and a bonded neighbour is any atom within about 1.3 times the sum of the covalent radii, which at a saddle can be a mere contact. Energies count from the surface before the step, with any arriving gas far away. An imaginary wavenumber is from DFT's curvature along a direction that the optimiser's model gave, so its size is a lower limit. Stiff vibrations are the harmonic ones above 1300 cm⁻¹, of the atoms around the reacting bonds alone. Bader's charges are left out where their basins were doubtful, and on a slab with covalent bonds between like atoms, where their signs can mislead. Löwdin's are on another scale, and are too positive by the electrons that their orbitals miss, as their mean shows. A slab's gap and edges are those of the whole thin slab at its k-points, surface states and underside included, so they aren't the material's own. Those points omit Γ, so they can overstate even the slab's gap, and serve only to compare states. Where a molecule has no bound empty level, its LUMO is a state of its box. The dipole is the whole cell's, and is positive where its positive end is on top.", "in_order": [{"state": "the surface before the step", "is": "a minimum", "bonded_neighbours_Å": {"As4": "Ga14 2.39, Ga13 2.52, As6 2.51", "Ga14": "As4 2.39, As31 2.41, As27 2.46"}, "loewdin_charges_e": {"As4": -0.03, "Ga14": 0.23, "mean of all atoms": 0.03}, "gap_eV": {"r²SCAN+rVV10": 1.57, "HSE06-D3(BJ)": 2.01}, "band_edges_from_the_vacuum_eV": {"r²SCAN+rVV10": {"highest_filled": -5.35, "lowest_empty": -3.77}, "HSE06-D3(BJ)": {"highest_filled": -5.56, "lowest_empty": -3.55}}, "dipole_e_Å": -0.84}, {"state": "the arriving gas", "is": "a molecule of H₂O", "lengths_Å": {"O125–H126": 0.96}, "stiff_vibrations_per_cm": [1642, 3812, 3915], "bonded_neighbours_Å": {"O125": "H126 0.96, H127 0.96", "H126": "O125 0.96"}, "loewdin_charges_e": {"O125": -0.73, "H126": 0.43, "mean of all atoms": 0.04}, "homo_lumo_gap_eV": {"r²SCAN+rVV10": 7.22, "HSE06-D3(BJ)": 7.97}}, {"state": "the adsorbed complex", "is": "a minimum off the path, the lowest that was found with the gas whole, which may lie at another site", "energy_eV": -0.89, "lengths_Å": {"O125–H126": 0.98, "O125–Ga11": 2.14, "H127–Ga11": 2.66}, "stiff_vibrations_per_cm": [1621, 3559, 3599], "bonded_neighbours_Å": {"Ga11": "O125 2.14, As2 2.42, As23 2.43, As27 2.48", "O125": "H126 0.98, H127 0.98, Ga11 2.14", "H126": "O125 0.98", "H127": "O125 0.98"}, "loewdin_charges_e": {"Ga11": 0.3, "O125": -0.59, "H126": 0.41, "H127": 0.42, "mean of all atoms": 0.03}, "gap_eV": {"r²SCAN+rVV10": 1.61, "HSE06-D3(BJ)": 2.05}, "dipole_e_Å": -0.82, "other_bonds_since_the_reactants": "Ga11–O125 formed"}, {"state": "the path's start", "is": "a minimum", "energy_eV": -0.74, "lengths_Å": {"O125–Ga14": 2.17, "H126–As4": 3.5, "O125–H126": 0.97}}, {"state": "the saddle", "is": "a saddle", "energy_eV": 0.39, "lengths_Å": {"O125–Ga14": 1.91, "H126–As4": 1.68, "O125–H126": 1.48}, "angles_deg": {"H126–O125–Ga14": 83, "O125–H126–As4": 130}, "imaginary_wavenumber_per_cm": 1016, "stiff_vibrations_per_cm": [1344, 3788], "bonded_neighbours_Å": {"As4": "H126 1.68, Ga14 2.47, Ga13 2.51, As6 2.48", "Ga14": "O125 1.91, As31 2.42, As4 2.47, As27 2.47", "O125": "H127 0.96, Ga14 1.91", "H126": "As4 1.68"}, "loewdin_charges_e": {"As4": -0.04, "Ga14": 0.4, "O125": -0.7, "H126": 0.2, "mean of all atoms": 0.03}, "gap_eV": {"r²SCAN+rVV10": 1.59, "HSE06-D3(BJ)": 2.03}, "dipole_e_Å": -0.74}, {"state": "the path's end", "is": "a minimum", "energy_eV": -0.62, "lengths_Å": {"O125–Ga14": 1.8, "H126–As4": 1.51, "O125–H126": 3.7}, "stiff_vibrations_per_cm": [2203, 3813], "bonded_neighbours_Å": {"As4": "H126 1.51, As6 2.48, Ga14 2.49, Ga13 2.50", "Ga14": "O125 1.80, As31 2.46, As4 2.49, As27 2.49", "O125": "H127 0.96, Ga14 1.80", "H126": "As4 1.51"}, "loewdin_charges_e": {"As4": 0.15, "Ga14": 0.47, "O125": -0.74, "H126": 0.06, "mean of all atoms": 0.03}, "gap_eV": {"r²SCAN+rVV10": 1.58, "HSE06-D3(BJ)": 2.02}, "dipole_e_Å": -0.8}]}, "structures": {"about": "Positions in Å of the reacting groups and the atoms that hold them, with the vacuum along +z. The slab is periodic in its plane, so two bonded atoms may be printed a cell apart. The minima and saddles are r²SCAN+rVV10's.", "the path's start": "As4 8.06 6.69 15.60; As6 8.05 9.21 15.63; Ga13 6.11 6.19 14.12; Ga14 9.68 6.12 13.90; As27 10.06 3.97 12.74; As31 10.14 7.98 12.42; O125 11.56 6.05 14.98; H126 11.46 5.91 15.93; H127 12.18 5.37 14.66", "the saddle": "As4 7.92 6.84 15.40; As6 8.01 9.31 15.61; Ga13 5.90 6.14 14.08; Ga14 9.77 6.13 13.94; As27 10.08 3.98 12.75; As31 10.18 7.99 12.44; O125 10.69 6.12 15.61; H126 9.32 6.31 16.15; H127 11.22 5.35 15.86", "the path's end": "As4 8.03 6.84 15.23; As6 8.03 9.29 15.60; Ga13 5.93 6.17 14.04; Ga14 10.10 6.10 14.07; As27 10.08 3.98 12.76; As31 10.15 7.95 12.44; O125 11.44 6.15 15.27; H126 8.02 6.39 16.67; H127 12.23 5.68 14.99"}, "run_times": ["relaxations with the learned potential PET-MAD and D3(BJ) (124 atoms): 31 s on 8 vCPUs (AMD EPYC).", "search for the step's paths with the learned potential PET-MAD and D3(BJ) (127 atoms): 2,510 s on 16 vCPUs (Intel Xeon).", "r²SCAN+rVV10 relaxation in our DFT code, with the learned potential PET-MAD choosing the steps, 4 runs (124 to 127 atoms): 151 to 342 s each on 16 vCPUs (Intel Xeon).", "r²SCAN+rVV10 single point in our DFT code, with a search for lower electronic states, 7 runs (124 to 127 atoms): 254 to 404 s each on 16 vCPUs (AMD EPYC, Intel Xeon).", "r²SCAN+rVV10 relaxation of a molecule in our DFT code, with the learned potential PET-MAD choosing the steps (3 atoms): 17 s on 8 vCPUs (AMD EPYC).", "r²SCAN+rVV10 single point of a molecule in our DFT code, with a search for lower electronic states (3 atoms): 13 s on 8 vCPUs (AMD EPYC).", "r²SCAN+rVV10 search for saddles and their ends in our DFT code, with the learned potential PET-MAD choosing the steps (127 atoms): 2,706 s on 16 vCPUs (Intel Xeon).", "rev-vdW-DF2 single point of a molecule in our DFT code, with a search for lower electronic states (3 atoms): 9 s on 8 vCPUs (AMD EPYC).", "RPBE single point of a molecule in our DFT code, with a search for lower electronic states (3 atoms): 5 s on 8 vCPUs (AMD EPYC).", "HSE06-D3(BJ) single point of a molecule in our DFT code, with a search for lower electronic states (3 atoms): 10 s on 8 vCPUs (AMD EPYC).", "ωB97M-V single point of a molecule in our DFT code, with a search for lower electronic states (3 atoms): 30 s on 8 vCPUs (AMD EPYC).", "rev-vdW-DF2 single point in our DFT code, with a search for lower electronic states (124 atoms): 163 s on 16 vCPUs (AMD EPYC).", "RPBE single point in our DFT code, with a search for lower electronic states (124 atoms): 292 s on 16 vCPUs (Intel Xeon).", "HSE06-D3(BJ) single point in our DFT code, with a search for lower electronic states (124 atoms): 48 s on one H100.", "ωB97M-V single point in our DFT code, with a search for lower electronic states (124 atoms): 137 s on one H100.", "rev-vdW-DF2 single points on 3 structures in our DFT code, with a search for lower electronic states (127 atoms): 454 s on 16 vCPUs (AMD EPYC).", "RPBE single points on 3 structures in our DFT code, with a search for lower electronic states (127 atoms): 477 s on 16 vCPUs (AMD EPYC).", "HSE06-D3(BJ) single points on 3 structures in our DFT code, with a search for lower electronic states (127 atoms): 156 s on one H100.", "ωB97M-V single points on 3 structures in our DFT code, with a search for lower electronic states (127 atoms): 364 s on one H100.", "r²SCAN+rVV10 force constants by finite differences in our DFT code, 4 runs (124 to 127 atoms): 2,147 to 5,065 s each on 16 vCPUs (Intel Xeon).", "r²SCAN+rVV10 force constants by finite differences in our DFT code (3 atoms): 33 s on 8 vCPUs (AMD EPYC)."]}